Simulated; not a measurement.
{"formula": "HfTiRh4Zn2", "space_group": "P4/mmm", "property": "orbital make-up of the electronic states", "method": {"name": "r²SCAN, with Löwdin's projections of the states", "program": "our DFT code", "known_error": "In our tests on 61 crystals, our DFT code and VASP agreed within 0.05 eV on a centre and 1 point on a share nine times in ten, but another choice of orbitals often changes a share by 10 to 60% of itself, and typically moves a centre by 0.1 eV, or by 0.3 for an early metal's d and 0.7 for a metal's p."}, "notes": ["Our DFT code projects the states on free atoms' orbitals, made orthogonal by Löwdin's method, and our own script averages over energy, so counts and shares are approximate.", "A shell's centre is the mean energy of the middle 80% of its filled states, over all its element's atoms, and its marks are the means around their 10% and 90% points. Its count includes its share of the bonds, so a formally empty shell has one too.", "In our tests against measurement (in arXiv:1505.05245 and arXiv:2007.11150), r²SCAN put the d states of Zn and Cd 1.6 to 3.2 eV too high.", "Energies are from the Fermi level, and states are counted down to −12 eV, or −17 for Hf 5d, Ti 3d and Zn 3d. A shell may have gaps between its marks, so its centre is a mean and needn't be a level. Weight in a distant band can pull a mark far out, and the centre too.", "Densities of states are of both spins, and are converged to about 5%, except beside narrow peaks and in dips. Those at the Fermi level are averaged over about 0.1 eV, so beside a steep edge they take in its tail.", "The rest of the states lies in shells that aren't named, such as most elements' outer s, or in no orbital, as between the atoms. Most metals' empty p shells aren't projected on, so their neighbours' counts and shares take in part of that weight.", "These states are calculated without spin–orbit coupling, which would split Hf 5d."], "structure": {"cell": {"a": 4.334, "c": 6.154}, "sites": [["Hf", "1a", 0, 0, 0], ["Ti", "1d", 0.5, 0.5, 0.5], ["Rh", "4i", 0, 0.5, 0.2584], ["Zn", "1b", 0, 0, 0.5], ["Zn", "1c", 0.5, 0.5, 0]], "relaxed_in": "r²SCAN", "starting_structure": "a calculated one from the Open Quantum Materials Database"}, "values": {"filled_shells": {"Hf 5d": {"electrons_per_atom": 3.0, "centre_eV": -3.43, "lower_mark_eV": -6.2, "upper_mark_eV": -1.0}, "Ti 3d": {"electrons_per_atom": 2.7, "centre_eV": -2.85, "lower_mark_eV": -5.2, "upper_mark_eV": -0.8}, "Rh 4d": {"electrons_per_atom": 8.5, "centre_eV": -3.09, "lower_mark_eV": -5.0, "upper_mark_eV": -1.6}, "Zn 3d": {"electrons_per_atom": 10.0, "centre_eV": -7.33, "lower_mark_eV": -7.5, "upper_mark_eV": -6.6}}, "states_at_the_fermi_level_per_eV_per_atom": 0.14, "mean_states_per_eV_per_atom_in_ranges_from_the_fermi_level": {"−1.5 to 0 eV": 0.42, "−0.3 to 0 eV": 0.097, "0 to 0.3 eV": 0.27, "0 to 1.5 eV": 0.68}, "shares_at_the_fermi_level_percent": {"Rh 4d": 35, "Ti 3d": 26, "Hf 5d": 14, "Zn 3d": 1, "the rest": 24}, "states_at_the_fermi_level_per_eV_per_atom_of_its_element": {"Hf 5d": 0.15, "Ti 3d": 0.29, "Rh 4d": 0.095, "Zn 3d": 0.003}}, "ground_state": {"method": "r²SCAN", "program": "our DFT code", "energy_above_hull_meV_per_atom": 5, "magnetic_order": "none"}, "notes_on_the_results": {"notes": ["Within 1.5 eV of the Fermi level the density of states, per eV and atom and averaged over about 0.1 eV, is highest (0.98) at +0.75 eV. Within 1.5 eV of the Fermi level it is lowest (0.093) at −0.15 eV."]}, "run_times": {"this_property": ["Our DFT code, r²SCAN single point with density of states (8 atoms, 384 k-points, 2,475-point k-mesh for the density of states): 39 s on 4 vCPUs (AMD EPYC)."]}}